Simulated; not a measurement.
{"fragment": "BBB", "formula": "B3", "face": "Ir(211)", "about": "Part of a survey of atoms and small clusters of C, B, Si and P, some with N or O, which a precursor or co-reactant might leave in the thermal atomic layer deposition of Ir on itself. The slab was cut from the crystal at rev-vdW-DF2's lattice (a = 3.859 Å), and is 8.5 Å thick, with its lowest 50% of atoms held. It has (111) terraces three atoms wide, between (100) steps. In rev-vdW-DF2's tests of this slab with Cl, CO and an adatom, a finer k-mesh than the energies' moved an energy of adsorption by up to 0.008 eV (0.4%), a wider cell (where the site was the same) by 0.009 eV (0.5%), and more held layers by 0.02 eV (1.2%), where the percentages are of those energies' mean size.", "method": "Plane-wave PAW DFT. rev-vdW-DF2 made the structures and vibrations, from starts that learned potentials proposed, and r²SCAN+rVV10, optB88-vdW and RPBE are single points on those structures. optB88-vdW is close kin to rev-vdW-DF2, so their agreement shows little, and RPBE has no dispersion, so it binds large fragments too weakly. A star marks what is adsorbed. Each fragment is alone in its cell on a clean face, where a film that grows is crowded and rough. Energies are electronic, with no zero-point energy unless they say so. The slab is Ir72, with its lowest 36 atoms held, in a cell of 1.09 nm² by 22.5 Å, with a dipole correction. Its k-mesh is 2×2 shifted for structures and 3×3 shifted for energies, which are extrapolated from a Gaussian smearing of 0.2 eV. Each energy had a search for lower electronic states. rev-vdW-DF2's also tested for a magnet, and the other methods have spin only where it found one. Free molecules and solids were relaxed in rev-vdW-DF2 too, in cells and meshes of their own, and each method has one cutoff for them and the slab. Atoms count as bonded within 1.22 times the sum of their covalent radii plus 0.1 Å, and hollows of different stacking aren't told apart. Wavenumbers are with the slab held still, so by the reduced mass the stretch of a bond to one of its atoms is too low, by up to about half where that atom is much the lighter.", "search": "The learned potential PET-MAD relaxed 112 starts, which were made by docking it at random sites. It then tried 64 changes to the lowest. Another learned potential relaxed 144 more starts. DFT relaxed 5 of the proposed structures.", "known_errors": ["Against 9 binding energies of H, O and small molecules on Ru, Rh and Ir, derived from measurements, the mean absolute error was 0.33 eV (29% of the mean size) in rev-vdW-DF2, 0.49 (43%) in r²SCAN+rVV10, 0.33 (29%) in optB88-vdW and 0.29 (25%) in RPBE. In rev-vdW-DF2, all of them were too strong. RPBE's error is mostly that of NH₃ and two alkanes, which it binds too weakly or not at all. In rev-vdW-DF2, 7 differences between them of over 0.2 eV (0.61 on average) were 25% off, and 100% had the right sign. So rev-vdW-DF2 missed our pass mark (0.2 eV and 25%, with differences under 50% off and 85% right in sign). Trends between faces are barely tested. No measured case had a halogen, a precursor or a large ligand, or was on Mo or a compound.", "No measured case had B, Si, P, a bare cluster or a C–C scission, and the error in an energy of formation grows with each atom.", "A random 75 early fragments were searched again, about three times as hard and from another seed. In rev-vdW-DF2 that found a state over 0.1 eV lower (3% of a mean formation energy) in 6 of them, by at most 0.8 eV. The larger ones among them had had about 50 to 65 starts on PET-MAD, where later ones have 112."], "first_starts_that_became_something_else_on_PET-MAD": {"B2* + B*": 30, "cyclo[BBB]*": 4, "3 B*": 1}, "formation_energy_eV": {"reaction": "3 BH3(g) → BBB* + 4.5 H2(g)", "rev-vdW-DF2": -4.58, "r²SCAN+rVV10": -4.96, "optB88-vdW": -4.0, "RPBE": -3.74, "range": "1.22 eV, 28% of their mean size (0.96 eV without RPBE)", "signs": "agree"}, "formation_energy_per_atom_eV": {"rev-vdW-DF2": -1.53, "r²SCAN+rVV10": -1.65, "optB88-vdW": -1.33, "RPBE": -1.25}, "in_rev-vdW-DF2": {"bonded": "B to 4 Ir (×2); B to 2 Ir", "bonds_to_the_slab_Å": {"B1–Ir(s)": [2.14, 2.15, 2.33, 2.4], "B2–Ir(s)": [2.22, 2.24], "B3–Ir(s)": [2.14, 2.14, 2.33, 2.4]}, "own_bonds_Å": {"B1–B2": 1.63, "B2–B3": 1.63}, "bader_charge_e": 0.28, "bader_charges_e": {"B1": 0.21, "B2": -0.13, "B3": 0.21}, "work_function_eV": {"clean": 5.53, "with_it": 5.59}, "d_band_centre_of_the_bonded_atoms_when_clean_eV": -2.06, "largest_move_of_a_slab_atom_Å": 0.08, "wavenumbers_cm-1": "251 286 328 338 395 433 454 840 1082", "poses_and_their_eV_above_it_on_the_structures_mesh": [["B to 4 Ir (×2); B to 2 Ir", 0.0], ["B to 4 Ir (×2); B to 3 Ir", 0.05], ["B to 4 Ir; B to 3 Ir; B to 5 Ir", 0.07], ["B to 3 Ir; B to 2 Ir; B to 4 Ir", 0.32]], "structure_Å": "B1 0.00 0.00 0.37; B2 1.40 -0.70 0.84; B3 2.36 -1.93 0.37; Ir(s) -0.56 1.22 -1.31; Ir(s) 1.56 -0.50 -1.38; Ir(s) 0.09 -2.30 0.02; Ir(s) -2.03 -0.57 0.02; Ir(s) 3.67 -2.23 -1.31; Ir(s) 2.22 -4.03 0.02"}, "run_times": ["a search for a fragment's poses with the learned potential PET-MAD (75 atoms): 372 s on 16 vCPUs (AMD EPYC).", "relaxations with a learned potential, and not DFT (75 atoms): 8 s on one shared H100.", "rev-vdW-DF2 relaxation of a slab, 6 runs (72 to 75 atoms): 37 to 264 s each on 16 vCPUs (AMD EPYC, Intel Xeon).", "rev-vdW-DF2 single point on a slab, with a search for lower electronic states, 4 runs (72 to 75 atoms): 26 to 620 s each on 16 vCPUs (AMD EPYC, Intel Xeon).", "r²SCAN+rVV10 single point on a slab, with a search for lower electronic states, 2 runs (72 to 75 atoms): 165 to 508 s each on 16 vCPUs (AMD EPYC, Intel Xeon).", "optB88-vdW single point on a slab, with a search for lower electronic states, 2 runs (72 to 75 atoms): 40 to 97 s each on 16 vCPUs (AMD EPYC, Intel Xeon).", "RPBE single point on a slab, with a search for lower electronic states, 2 runs (72 to 75 atoms): 41 to 47 s each on 16 vCPUs (AMD EPYC).", "rev-vdW-DF2 force constants of an adsorbate by finite differences in the DFT code (75 atoms): 346 s on 16 vCPUs (Intel Xeon)."]}